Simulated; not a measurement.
{"material": "amorphous SiO₂/largely crystalline HfO₂ with an oxide layer of 50% Mg and 50% Th", "family": "dipole layers between amorphous silica and largely crystalline hafnia", "design": {"dopant": "Th", "codopant": "Mg", "share": 50}, "added_cations_1e14_per_cm2": {"Mg": 3.63, "Th": 3.63}, "method": "Learned potentials made this structure. NEP89 quenched the two films, and PET-MAD relaxed them, and then, with every mass set to 25 u, melted the middle of the stack at 5000 K, held it at 3200 K for 4.5 ps, cooled it to 1400 K in 9 ps and then to 100 K, and relaxed it. r²SCAN at 500 eV (PAW, Γ point, dipole correction) then relaxed it for up to 12 steps, towards 0.12 eV/Å. Atoms tagged 0 stayed where the potentials put them, and those tagged 2 moved as one body. The undoped stacks' and crystalline oxides' values were calculated beforehand in the DFT code, with the same PAW files. A threshold shift is the vacuum step of a blank, which is the same stack with a layer of HfO₂, less this stack's.", "check_against_measurements": "This method missed its check: for six elements, differences between mean shifts were 0.32 V off, where 0.25 was allowed and predicting no change gives 0.44. That supports a large change's direction, and not its size. The other quantities are unchecked. No measured shift was compared for Th.", "limits": "There is no silicon channel, gate metal or fixed charge, and the layer was put at the interface by hand. The potentials have no explicit long-range electrostatics. PET-MAD's energies favour large dipoles more than r²SCAN's do, so it probably exaggerates differences between layers. The slab's free faces can set its gap. The melt's height is fixed by an assumed volume for each oxide, which the added thickness mostly repeats.", "note": "This is one small glass. Its step scatters from glass to glass by 0.6 to 1.2 V, depending on the layer, so only the mean of many is a prediction. A state's shares are as the DFT code divides it among the atoms, and another division would give other shares.", "zero_of_the_shifts": "The blank only adds HfO₂ to HfO₂, which should shift nothing, yet its vacuum step lies 0.26 ± 0.05 V from that of the stack with no layer, for an unknown cause. So the zero of these shifts is unsure by about that much, and those from the blank were mostly more negative than the measured ones.", "threshold_shift_of_all_cells_V": {"mean": -0.279, "standard_error": 0.066, "cells": 128, "mean_from_the_stack_with_no_layer": -0.014}, "r2SCAN": {"vacuum_step_hafnia_less_silica_eV": -1.112, "slab_gap_eV": 3.927, "highest_filled_state_shares": {"Si": 0.02, "O": 0.95, "Hf": 0.0, "Mg": 0.02, "Th": 0.01}, "lowest_empty_state_shares": {"Si": 0.0, "O": 0.41, "Hf": 0.59, "Mg": 0.0, "Th": 0.01}, "threshold_shift_V": -0.136, "largest_force_left_eV_per_angstrom": 0.095, "dopants": {"Mg": {"effective_coordination_number": 4.48, "oxygen_bond_angstrom": 2.029, "share_of_its_oxygens_on_Si": 0.47, "share_of_its_oxygens_on_Hf": 0.53}, "Th": {"effective_coordination_number": 4.85, "oxygen_bond_angstrom": 2.294, "share_of_its_oxygens_on_Si": 0.27, "share_of_its_oxygens_on_Hf": 0.73}}, "Si_O_Si_bridges": 42, "oxygens_on_one_Si": 12, "O_O_bonds": 0}, "structure_from_the_learned_potentials": {"cell_angstrom": [10.5, 10.5, 29.0], "elements": "Si O O O O O O Si O Si O O Si O Si Si O O O O O O O Si O Si Si Si O Si O O Si O Si O O O Si Si O O O O O O Si Si O O O O O O Si Si O O O O O Si Si O O O O Si O Si O Si Hf O O Hf O O Hf Hf Hf O O Hf O O Hf O O O O O O Hf Hf O O Hf O O O O O O O O Hf O O Hf O O Hf Hf O O Hf O O O O O O Hf O Hf O O O Hf O O O Hf Hf Hf Hf O O O O O Hf Hf Mg O O O O O Th Mg O O Th Th O O O O Mg Th Mg O", "tags": "11101010101011101001100101010110001111101001011000011100110100110100000121111222111222112121221211121112111222122122121122212111121221212121222211111111111111111111", "positions_angstrom": [[7.162, 4.588, 12.261], [3.851, 1.714, 12.593], [0.559, 3.988, 16.595], [4.388, 4.452, 6.374], [0.705, 5.629, 13.764], [7.135, 4.186, 6.307], [2.953, 10.31, 10.983], [8.097, 5.47, 6.683], [7.983, 3.541, 13.132], [2.338, 1.19, 6.119], [6.612, 1.384, 10.097], [5.652, 2.505, 7.752], [5.381, 7.149, 9.912], [6.933, 6.695, 10.099], [6.7, 0.19, 16.619], [0.326, 8.301, 8.744], [9.064, 8.301, 12.72], [5.387, 7.601, 8.352], [7.51, 8.94, 7.285], [1.32, 1.63, 11.82], [2.586, 8.157, 12.242], [2.685, 3.723, 8.086], [7.8, 0.941, 7.876], [0.181, 2.506, 11.037], [9.202, 10.196, 5.73], [7.816, 1.011, 11.166], [0.176, 9.542, 6.061], [1.404, 4.357, 12.972], [9.549, 5.746, 5.982], [2.873, 1.368, 11.404], [0.466, 9.468, 11.708], [5.148, 8.707, 6.09], [6.307, 1.23, 8.523], [0.181, 9.492, 7.675], [1.93, 9.096, 11.069], [5.531, 4.308, 12.137], [9.687, 8.114, 9.888], [4.333, 5.953, 10.389], [7.34, 5.265, 9.414], [5.132, 10.328, 6.346], [7.592, 5.966, 12.993], [1.743, 5.409, 6.146], [5.978, 4.854, 8.588], [1.718, 3.449, 14.302], [0.517, 6.892, 7.953], [3.32, 2.098, 10.017], [4.245, 5.236, 11.864], [0.481, 6.482, 6.379], [0.49, 7.967, 5.594], [2.345, 2.781, 5.661], [3.814, 0.568, 5.801], [5.009, 8.277, 11.051], [1.713, 8.486, 9.603], [9.19, 1.91, 11.045], [2.765, 4.144, 6.516], [6.256, 7.944, 7.021], [7.702, 4.377, 10.694], [2.78, 4.573, 12.114], [8.501, 5.274, 8.258], [7.148, 0.982, 12.62], [6.557, 0.323, 5.684], [7.849, 10.387, 6.614], [4.227, 7.973, 12.472], [8.362, 10.026, 10.804], [1.267, 0.123, 5.489], [0.795, 2.628, 9.541], [5.297, 0.058, 7.972], [2.272, 2.344, 8.832], [1.971, 1.234, 7.702], [5.749, 4.013, 7.198], [7.004, 6.656, 6.403], [9.417, 8.925, 11.288], [10.128, 2.171, 23.076], [4.888, 0.467, 19.164], [4.667, 8.41, 18.269], [1.71, 5.332, 15.728], [9.76, 6.221, 18.22], [3.73, 3.92, 23.502], [2.288, 7.419, 21.981], [4.879, 5.668, 23.069], [8.904, 0.203, 18.417], [7.025, 7.429, 19.784], [2.157, 2.314, 17.805], [10.126, 5.67, 23.084], [6.128, 5.669, 21.484], [6.17, 0.418, 23.45], [0.816, 2.144, 19.365], [2.114, 3.946, 19.855], [8.978, 7.422, 23.511], [0.228, 3.887, 11.937], [8.982, 0.427, 23.51], [2.209, 0.49, 19.806], [8.979, 3.919, 23.506], [4.877, 9.166, 23.074], [1.075, 9.291, 19.25], [0.878, 9.164, 21.499], [9.223, 8.18, 15.384], [5.972, 2.204, 19.304], [3.073, 1.419, 15.643], [0.921, 3.922, 23.449], [6.568, 7.419, 15.789], [4.734, 2.629, 17.622], [2.051, 5.643, 17.806], [3.406, 9.167, 21.687], [4.782, 8.848, 13.683], [2.142, 9.663, 17.572], [0.889, 2.042, 15.738], [8.657, 2.172, 21.687], [0.922, 0.421, 23.449], [7.543, 7.421, 21.977], [7.387, 0.409, 19.862], [3.73, 7.419, 23.501], [10.129, 9.17, 23.086], [3.475, 4.144, 18.307], [8.656, 9.173, 21.7], [3.402, 5.669, 21.685], [8.449, 7.192, 16.986], [0.885, 2.17, 21.493], [10.151, 3.801, 19.261], [2.13, 7.335, 15.475], [0.876, 5.674, 21.497], [3.409, 2.168, 21.692], [6.171, 3.926, 23.449], [6.03, 9.225, 19.389], [3.731, 0.417, 23.505], [6.246, 5.498, 19.37], [10.145, 1.603, 17.578], [8.963, 5.638, 15.763], [7.249, 1.5, 17.53], [7.544, 0.422, 21.982], [1.698, 7.454, 19.835], [8.655, 5.672, 21.696], [6.17, 7.415, 23.445], [0.761, 5.635, 19.336], [7.541, 3.922, 21.977], [3.432, 0.654, 17.601], [4.877, 2.169, 23.081], [7.378, 3.762, 19.682], [6.131, 2.175, 21.499], [9.83, 8.951, 18.164], [0.92, 7.421, 23.459], [6.131, 9.165, 21.492], [2.292, 3.918, 21.976], [2.293, 0.418, 21.978], [7.692, 7.596, 14.044], [5.102, 10.448, 16.425], [4.853, 3.879, 19.779], [10.2, 0.429, 19.849], [4.372, 6.438, 12.97], [7.37, 0.158, 15.178], [4.492, 7.304, 16.436], [9.171, 4.841, 13.991], [9.459, 2.688, 15.215], [5.923, 2.392, 14.83], [8.898, 3.885, 17.289], [0.521, 8.677, 14.342], [3.604, 4.771, 15.993], [0.556, 0.204, 14.911], [4.677, 5.809, 18.174], [7.298, 5.576, 17.693], [7.879, 1.984, 14.259], [5.178, 0.607, 13.941], [4.348, 3.01, 15.665], [7.262, 9.461, 17.636]]}, "structure_after_r2SCAN": {"cell_angstrom": [10.5, 10.5, 29.0], "elements": "Si O O O O O O Si O Si O O Si O Si Si O O O O O O O Si O Si Si Si O Si O O Si O Si O O O Si Si O O O O O O Si Si O O O O O O Si Si O O O O O Si Si O O O O Si O Si O Si Hf O O Hf O O Hf Hf Hf O O Hf O O Hf O O O O O O Hf Hf O O Hf O O O O O O O O Hf O O Hf O O Hf Hf O O Hf O O O O O O Hf O Hf O O O Hf O O O Hf Hf Hf Hf O O O O O Hf Hf Mg O O O O O Th Mg O O Th Th O O O O Mg Th Mg O", "tags": "11101010101011101001100101010110001111101001011000011100110100110100000121111222111222112121221211121112111222122122121122212111121221212121222211111111111111111111", "positions_angstrom": [[7.198, 4.479, 12.16], [3.979, 1.732, 12.538], [0.787, 4.102, 16.373], [4.388, 4.452, 6.374], [0.926, 5.631, 13.605], [7.135, 4.186, 6.307], [3.045, 10.247, 11.125], [8.097, 5.47, 6.683], [8.009, 3.395, 12.976], [2.338, 1.19, 6.119], [6.647, 1.325, 10.09], [5.652, 2.505, 7.752], [5.416, 7.161, 9.918], [6.961, 6.685, 10.089], [6.942, 0.187, 16.433], [0.326, 8.301, 8.744], [9.238, 8.162, 12.723], [5.387, 7.601, 8.352], [7.51, 8.94, 7.285], [1.403, 1.608, 11.786], [2.536, 8.007, 12.107], [2.685, 3.723, 8.086], [7.8, 0.941, 7.876], [0.221, 2.447, 11.029], [9.202, 10.196, 5.73], [7.88, 0.91, 11.106], [0.176, 9.542, 6.061], [1.528, 4.327, 12.827], [9.549, 5.746, 5.982], [2.967, 1.346, 11.405], [0.502, 9.503, 11.636], [5.148, 8.707, 6.09], [6.307, 1.23, 8.523], [0.181, 9.492, 7.675], [1.958, 9.086, 11.018], [5.56, 4.246, 12.02], [9.747, 8.024, 9.908], [4.361, 5.963, 10.319], [7.345, 5.255, 9.397], [5.132, 10.328, 6.346], [7.649, 5.847, 12.85], [1.743, 5.409, 6.146], [5.978, 4.854, 8.588], [1.954, 3.43, 14.123], [0.517, 6.892, 7.953], [3.35, 1.997, 9.96], [4.282, 5.173, 11.745], [0.481, 6.482, 6.379], [0.49, 7.967, 5.594], [2.345, 2.781, 5.661], [3.814, 0.568, 5.801], [5.044, 8.236, 11.122], [1.75, 8.576, 9.52], [9.263, 1.786, 10.991], [2.765, 4.144, 6.516], [6.256, 7.944, 7.021], [7.734, 4.291, 10.599], [2.819, 4.476, 11.849], [8.501, 5.274, 8.258], [7.238, 0.867, 12.557], [6.557, 0.323, 5.684], [7.849, 10.387, 6.614], [4.158, 7.878, 12.476], [8.386, 9.902, 10.786], [1.267, 0.123, 5.489], [0.817, 2.643, 9.54], [5.297, 0.058, 7.972], [2.272, 2.344, 8.832], [1.971, 1.234, 7.702], [5.749, 4.013, 7.198], [7.004, 6.656, 6.403], [9.475, 8.84, 11.299], [10.456, 2.272, 22.822], [5.19, 0.556, 18.976], [4.9, 8.44, 18.256], [1.974, 5.391, 15.501], [10.091, 6.313, 17.905], [4.058, 4.021, 23.249], [2.616, 7.52, 21.727], [5.207, 5.769, 22.815], [9.186, 0.313, 18.205], [7.394, 7.525, 19.522], [2.377, 2.385, 17.53], [10.454, 5.771, 22.831], [6.456, 5.77, 21.23], [6.498, 0.519, 23.196], [1.077, 2.275, 19.116], [2.42, 4.044, 19.591], [9.306, 7.523, 23.257], [0.229, 3.816, 11.954], [9.31, 0.528, 23.257], [2.523, 0.594, 19.509], [9.307, 4.02, 23.252], [5.205, 9.267, 22.821], [1.366, 9.371, 19.009], [1.206, 9.265, 21.245], [9.502, 8.239, 15.386], [6.257, 2.296, 19.057], [3.316, 1.363, 15.466], [1.249, 4.023, 23.195], [6.75, 7.539, 15.714], [4.964, 2.651, 17.397], [2.352, 5.749, 17.565], [3.734, 9.268, 21.433], [4.517, 8.771, 13.756], [2.458, 9.653, 17.336], [1.131, 2.091, 15.562], [8.985, 2.273, 21.433], [1.25, 0.522, 23.195], [7.871, 7.522, 21.724], [7.702, 0.527, 19.637], [4.058, 7.52, 23.248], [10.457, 9.271, 22.832], [3.783, 4.252, 18.021], [8.984, 9.274, 21.446], [3.73, 5.77, 21.432], [8.65, 7.401, 16.968], [1.213, 2.27, 21.24], [10.433, 3.925, 19.027], [2.319, 7.395, 15.289], [1.204, 5.774, 21.244], [3.737, 2.269, 21.439], [6.499, 4.026, 23.196], [6.314, 9.312, 19.19], [4.059, 0.518, 23.252], [6.502, 5.596, 19.132], [10.372, 1.729, 17.361], [8.99, 5.728, 15.422], [7.474, 1.522, 17.298], [7.872, 0.523, 21.729], [1.979, 7.546, 19.59], [8.983, 5.773, 21.442], [6.498, 7.516, 23.191], [1.065, 5.72, 19.077], [7.869, 4.023, 21.724], [3.68, 0.725, 17.467], [5.205, 2.27, 22.828], [7.658, 3.853, 19.428], [6.459, 2.276, 21.245], [10.078, 9.028, 18.028], [1.248, 7.522, 23.205], [6.459, 9.266, 21.238], [2.62, 4.019, 21.723], [2.621, 0.519, 21.724], [8.068, 7.202, 14.134], [5.346, 10.354, 16.295], [5.14, 3.975, 19.517], [10.508, 0.542, 19.613], [4.331, 6.328, 12.913], [7.618, 0.11, 15.012], [4.641, 7.558, 16.272], [9.336, 4.586, 13.808], [9.659, 2.809, 14.971], [6.087, 2.275, 14.697], [9.152, 4.066, 17.034], [0.72, 8.728, 14.244], [3.818, 4.747, 15.775], [0.716, 0.295, 14.792], [4.984, 5.89, 17.873], [7.606, 5.688, 17.526], [8.052, 1.902, 14.163], [5.32, 0.512, 13.815], [4.506, 2.995, 15.405], [7.563, 9.492, 17.463]]}, "run_times": ["melt and quench of 2 cells with the learned potential PET-MAD, 64 runs (164 atoms): 2,047 to 6,307 s each on 4 vCPUs (AMD EPYC, Intel Xeon).", "r²SCAN relaxation, 128 runs (164 atoms): 174 to 1,179 s each on 16 vCPUs (AMD EPYC, Intel Xeon).", "HSE06 single point, 4 runs (164 atoms): 700 to 747 s each on 16 vCPUs (AMD EPYC)."]}